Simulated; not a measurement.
{"formula": "SrCaAs2", "space_group": "P-62m", "property": "second-order optical susceptibility", "method": {"name": "r²SCAN perturbation theory to third order, for the electrons at low frequency with the ions held, on the structure from r²SCAN+rVV10", "program": "The DFT code, with our own scripts for the figures over directions", "known_error": "In our tests on CdTe, ZnGeP₂, GaAs and ZnO, whose gaps in r²SCAN are under 1.5 eV, the largest entries were 1.2, 1.2, 1.35 and 3.2 times those measured with infrared light (ZnO's by Zu et al., arXiv:2304.14532), and a smaller entry was far rougher."}, "notes": ["The response has local fields but no excitons, and keeps r²SCAN's own gap, which is about 0.4 eV on its k-mesh, though a mesh can miss the band edges.", "d is half of χ⁽²⁾, in Voigt's notation with x along a and z along c. Symmetry, and Kleinman's at low frequency, gives the entries that aren't listed, and all change sign in the inverted crystal.", "A powder's d is Kurtz and Perry's root mean square over orientations, which ignores phase matching. The largest d is a size, without its sign.", "Miller's ratio is the powder's d over the cube of the mean linear susceptibility."], "caution": "The crystal's structure or ground state is in some doubt; see the notes after the results.", "structure": {"cell": {"a": 8.027, "c": 6.083}, "sites": [["Sr", "3f", 0.3544, 0, 0], ["Ca", "3g", 0.6856, 0, 0.5], ["As", "2e", 0, 0, 0.2118], ["As", "4h", "1/3", "2/3", 0.2946]], "relaxed_in": "r²SCAN+rVV10", "starting_structure": "a calculated one, made by putting other elements into a structure from the Materials Project or the Crystallography Open Database and relaxing it with the learned potential PET-OMat"}, "values": {"powder_d_pm_per_V": 2.68, "largest_d_with_pump_and_harmonic_polarised_alike_pm_per_V": 3.88, "light_polarised_for_that_d": "along a", "d_pm_per_V": {"d11": 3.88}, "refractive_indices_for_light_polarised": {"across c": 2.489, "along c": 3.281}, "miller_ratio_pm_per_V": 0.009}, "ground_state": {"method": "r²SCAN+rVV10", "program": "dft", "energy_above_hull_meV_per_atom": 9, "magnetic_order": "none"}, "notes_on_the_results": {"notes": ["The remaining notes are on the crystal's structure and ground state.", "The crystal lies 9 meV per atom above another structure of this formula, one from our own calculations in space group P6_3/mmc.", "In r²SCAN+rVV10, a gap as narrow as this crystal's is often half the real one, or less."]}, "run_times": {"this_property": ["r²SCAN DFPT Raman tensors and χ⁽²⁾ with their ground state (12 atoms, 36 k-points, 891-point k-mesh for the density and further k-points of its own for the field's response): 20 min on 16 vCPUs (Intel Xeon)."]}}